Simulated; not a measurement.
{"formula": "RbAcF4", "space_group": "P4/mmm", "property": "electric field gradients and quadrupole couplings", "method": {"name": "r²SCAN", "program": "dft", "known_error": "In our tests on 74 crystals, 83 quadrupole couplings of various elements lay typically 10% from the measured ones, and within 25% four times in five, though small ones can be far off."}, "notes": ["The gradients are for atoms at rest. Vzz is the tensor's principal value of largest size. A coupling is the size of eQVzz/h, for the isotope's tabulated quadrupole moment Q (Stone, IAEA, INDC(NDS)-0833, 2021).", "We haven't compared a gradient at Ac with measurement, so the known error doesn't cover it.", "The values leave out spin–orbit coupling.", "The remaining notes are on the crystal's structure and ground state.", "The gap of a halide in r²SCAN is typically 25 to 35% too narrow, by our tests."], "caution": "Some of these results are doubtful; see the notes after them.", "structure": {"cell": {"a": 4.24, "c": 6.531}, "sites": [["Rb", "1a", 0, 0, 0], ["Ac", "1d", 0.5, 0.5, 0.5], ["F", "4i", 0, 0.5, 0.2899]], "relaxed_in": "r²SCAN", "starting_structure": "a calculated one from the Alexandria database"}, "values": {"sites": {"Rb": {"Vzz_1e21_V_per_m2": -5.43, "asymmetry": 0.0, "Vzz_axis": "along c", "isotope": "87Rb", "quadrupole_coupling_size_MHz": 17.5, "highest_NQR_line_MHz": 8.77}, "Ac": {"Vzz_1e21_V_per_m2": 15.8, "asymmetry": 0.0}, "F": {"Vzz_1e21_V_per_m2": 1.63, "asymmetry": 0.85}}}, "ground_state": {"method": "r²SCAN", "program": "dft", "energy_above_hull_meV_per_atom": 21, "magnetic_order": "none"}, "notes_on_the_results": {"notes": ["Where the asymmetry is near 1, Vzz's sign and axis say little.", "The remaining notes are on the crystal's structure and ground state.", "The crystal lies 21 meV per atom above another structure of this formula, one built by analogy with a form of RbLaF₄, in space group Pnma."]}, "run_times": {"this_property": ["r²SCAN single point with electric field gradients (6 atoms, 384 k-points): 14 s on 4 vCPUs (Intel Xeon)."]}}